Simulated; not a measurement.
{"formula": "K2InNpO6", "space_group": "Fm-3m", "property": "refractive index and optical absorption", "method": {"name": "r²SCAN by independent particles, moved to HSE06's gap, without excitons, local fields, phonons or spin–orbit coupling", "program": "dft", "known_error": "In our tests on 54 crystals with direct gaps over 1.2 eV, it missed the refractive index measured below the gap by 3% on average, while Abbe numbers were about a quarter too high, and absorption near the edge was often only half the measured."}, "notes": ["The onsets share the error of HSE06's gap. In our three tests on gaps that end in an empty f level, HSE06 without spin–orbit coupling lay 0 to 1.1 eV above the measured optical gap.", "The remaining notes are on the crystal's structure and ground state.", "Where empty 5f levels set the gap, that in r²SCAN can be far narrower than a hybrid functional's, and we haven't tested it against measurement.", "With spin–orbit coupling a gap in r²SCAN is usually too narrow, so it needn't be nearer the real one than the gap without."], "caution": "Some of these results are doubtful; see the notes after them.", "values": {"refractive_index_at_long_wavelengths": 2.08, "electronic_permittivity": 4.32, "refractive_index_at_589_nm": 2.16, "abbe_number": 16, "onset_of_direct_absorption_at_1_per_μm_eV": 3.79, "onset_above_band_gap_eV": 0.92, "onset_of_direct_absorption_at_10_per_μm_eV": 3.88, "direct_absorption_at_589_nm_per_μm": 0, "efficiency_of_an_ideal_solar_cell_0.5_μm_thick_by_direct_absorption_percent": 0.6}, "structure": {"cell": {"a": 8.348}, "sites": [["K", "8c", 0.25, 0.25, 0.25], ["In", "4a", 0, 0, 0], ["Np", "4b", 0.5, 0.5, 0.5], ["O", "24e", 0.2589, 0, 0]], "relaxed_in": "r²SCAN", "starting_structure": "a calculated one from the Alexandria database"}, "ground_state": {"method": "r²SCAN", "program": "dft", "energy_above_hull_meV_per_atom": 36, "magnetic_order": "none"}, "notes_on_the_results": {"notes": ["Every transition is moved up by 1.65 eV, which makes the least direct gap 2.88 eV, as in HSE06. That is also its band gap, to within 0.02 eV.", "The transition across r²SCAN's least direct gap, at L, is forbidden or nearly so: its Kane energy 2|p|²/m is under 0.01 eV. No transition at that point up to 3.0 eV higher has a mean Kane energy of 1 eV.", "Direct absorption that is under 1 per μm, but can still matter in a thick piece, begins at the least direct gap of 2.88 eV.", "Up to 10 eV, the mean ε₂, smoothed by 0.1 eV, has peaks of 5.7 at 4.0 eV, 4.3 at 4.4 eV, 7.3 at 6.4 eV and 3.2 at 8.5 eV.", "Sunlight (AM1.5G) offers 2.6 mA/cm² above the band gap of 2.86 eV, of which a film 500 nm thick on a mirror, with no reflection at its front, absorbs 0.3. With only the radiative loss of a perfect absorber with that gap, a film's efficiency would be 0.6%. That is as uncertain as the absorption near the edge.", "The shift exceeds the gap that it corrects, so the strength of the absorption near the edge is uncertain. With an empty 5f shell, the real absorption can begin far under HSE06's gap. UO₃'s begins about 1 eV under it (Wei et al., Chem. Sci. 16, 6744, 2025), and uranyl salts absorb from 2.5 eV (Skrodzki et al., Sci. Rep. 8, 11629, 2018), though our HSE06 gives UO₂F₂ a gap of 5.0 eV. If p, d or f levels of Np form a band edge, spin–orbit coupling mixes them, which can brighten a weak or forbidden transition, though not one that parity forbids. r²SCAN misplaces the f levels of Np, so the transitions from or to them are unreliable.", "Spin–orbit coupling, which is left out, narrows the least direct gap by 0.42 eV, and may move the onsets by as much. The Abbe number would be lower, with the edge so near to blue light. A solar cell's efficiency could be far from this one."]}, "run_times": {"this_property": ["HSE06 single point with band energies (10 atoms, 5×5×5 k-mesh, bands at 3 k-points): 39 s on 16 vCPUs (AMD EPYC).", "r²SCAN single point with independent-particle optics, 2 runs (10 atoms, 5×5×5 k-mesh): 14 s (1 k-point for the optics, 26 empty bands) and 89 s (44 empty bands, k·p interpolation between the k-points) on 4 vCPUs (Intel Xeon).", "Together these used 17 vCPU-minutes."]}}